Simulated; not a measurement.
{"formula": "Ba3LuRu2O9", "space_group": "P6_3/mmc", "property": "electric field gradients and quadrupole couplings", "method": {"name": "r²SCAN", "program": "dft", "known_error": "In our tests on 74 crystals, none a known magnet or with a U, 83 quadrupole couplings lay typically 10% from the measured ones, but small ones can be far off, and in four salts with nearly degenerate d orbitals Fe's Mössbauer splittings were mostly 1.6 to 3 times too large."}, "notes": ["The gradients are for atoms at rest. Vzz is the tensor's principal value of largest size. A coupling is the size of eQVzz/h, for the isotope's tabulated quadrupole moment Q (Stone, IAEA, INDC(NDS)-0833, 2021). A site's number counts its element's sites in the structure's order.", "Spin–orbit coupling is left out, which can move the gradients at and beside Lu. In our tests it moved some heavy elements' by next to nothing, and Bi's in Bi₂Se₃ by over half.", "The gradients are those of the magnetic state, whose order, uneven filling of the orbitals or slight distortion can give a site a gradient or an asymmetry that the structure's symmetry forbids. Where it makes a site's atoms differ, the largest is given. An NQR line leaves out the hyperfine field of that order, which would split it.", "The remaining notes are on the crystal's structure and ground state.", "r²SCAN can choose the wrong magnetic order, or give one to a crystal that really has none."], "caution": "The crystal's structure or ground state is in some doubt; see the notes after the results.", "values": {"sites": {"Ba1": {"Vzz_1e21_V_per_m2": 1.55, "asymmetry": 0.0, "isotope": "137Ba", "quadrupole_coupling_size_MHz": 8.84, "highest_NQR_line_MHz": 4.42}, "Ba2": {"Vzz_1e21_V_per_m2": 0.69, "asymmetry": 0.0, "isotope": "137Ba", "quadrupole_coupling_size_MHz": 3.93, "highest_NQR_line_MHz": 1.97}, "Lu": {"Vzz_1e21_V_per_m2": 2.71, "asymmetry": 0.0, "isotope": "175Lu", "quadrupole_coupling_size_MHz": 229, "highest_NQR_line_MHz": 49.0}, "Ru": {"Vzz_1e21_V_per_m2": -9.3, "asymmetry": 0.0, "isotope": "101Ru", "quadrupole_coupling_size_MHz": 103, "highest_NQR_line_MHz": 31.0}, "O1": {"Vzz_1e21_V_per_m2": -5.57, "asymmetry": 0.03, "Vzz_axis": "at right angles to c", "isotope": "17O", "quadrupole_coupling_size_MHz": 3.45, "highest_NQR_line_MHz": 1.03}, "O2": {"Vzz_1e21_V_per_m2": 5.68, "asymmetry": 0.34, "Vzz_axis": "towards a neighbouring Ru", "isotope": "17O", "quadrupole_coupling_size_MHz": 3.52, "highest_NQR_line_MHz": 1.03}}}, "structure": {"cell": {"a": 5.881, "c": 14.334}, "sites": [["Ba", "2b", 0, 0, 0.25], ["Ba", "4f", "1/3", "2/3", 0.0959], ["Lu", "2a", 0, 0, 0], ["Ru", "4f", "1/3", "2/3", 0.6608], ["O", "6h", 0.5111, 0.0222, 0.25], ["O", "12k", 0.1742, 0.3484, 0.587]], "relaxed_in": "r²SCAN", "starting_structure": "a calculated one from the Materials Project"}, "ground_state": {"method": "r²SCAN", "program": "dft", "energy_above_hull_meV_per_atom": 0, "magnetic_order": "antiferromagnetic"}, "notes_on_the_results": {"notes": ["By Löwdin's projections, O1's p orbital along the axis of Vzz holds 1.73 electrons, and the two across it 1.60 each on average; O2's p orbital along the axis of Vzz holds 1.55 electrons, and the two across it 1.69 each on average. These counts move charge from anions to cations, so they compare only between sites with like neighbours, and to about 0.03 electron. In our tests an imbalance of under 0.2 electron followed the gradient poorly.", "The remaining notes are on the crystal's structure and ground state.", "Without a U, the gap in r²SCAN of a compound with moments on an open d shell can be several times too narrow.", "The ground state leaves out spin–orbit coupling, which is strong on Ru, and can change or remove the moments, and with them the order and any gap."]}, "run_times": {"this_property": ["r²SCAN single point with electric field gradients (30 atoms, 147 k-points, spin-polarised): 56 s on 16 vCPUs (AMD EPYC).", "r²SCAN single point (30 atoms, 147 k-points, spin-polarised): 69 s on 16 vCPUs (AMD EPYC).", "Together these used 33 vCPU-minutes."]}}